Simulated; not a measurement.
{"formula": "BaAg3Al2", "space_group": "Cmcm", "property": "Bader charges", "method": {"name": "r²SCAN, with Bader's analysis of the density", "program": "our DFT code", "known_error": "In our tests on over 100 crystals, our DFT code's and VASP's mean charges of an element differed by 0.01 e in the median, and by about 0.3 e at most, in perchlorates, where our DFT code's match a calculation with all the electrons."}, "notes": ["Sites are numbered by element in the order of the structure's list, and are given only where an element's atoms differ by 0.05 e or more.", "A Bader charge is not an oxidation state: in a salt it's usually smaller, and in an alloy it also counts how the atoms share the space.", "Our own script averages the atoms' charges, and gives any maximum of the density on a bond between two like atoms of a non-metal or metalloid to those atoms.", "Electrons between the atoms, as in an electride, count as an atom's unless the density has a maximum there."], "values": {"mean_charges_e": {"Ba": 1.27, "Ag": -1.09, "Al": 1.01}, "charges_of_unlike_sites_e": {"Ag1": -0.97, "Ag2": -1.15}, "mean_basin_volumes_Å3": {"Ba": 28.7, "Ag": 26.5, "Al": 13.1}}, "structure": {"cell": {"a": 11.107, "b": 8.773, "c": 5.514}, "sites": [["Ba", "4c", 0, 0.1745, 0.25], ["Ag", "4c", 0, 0.5642, 0.25], ["Ag", "8g", 0.1999, 0.7732, 0.25], ["Al", "8e", 0.2958, 0, 0]], "relaxed_in": "r²SCAN", "starting_structure": "a calculated one from the Open Quantum Materials Database"}, "ground_state": {"method": "r²SCAN", "program": "our DFT code", "energy_above_hull_meV_per_atom": 0, "magnetic_order": "none"}, "run_times": {"this_property": ["Our DFT code, r²SCAN single point with Bader charges (12 atoms, 336 k-points): 16 s on 16 vCPUs (AMD EPYC)."]}}